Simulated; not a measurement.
{"formula": "AmS2I2", "space_group": "P-1", "property": "band gap", "method": {"name": "HSE06, without phonons or spin–orbit coupling", "program": "our DFT code", "known_error": "We have no test on such magnets, and in our tests on four magnetic dioxides of actinides HSE06 missed the measured gap by 0.3 eV on average."}, "notes": ["Whether the gap is direct is judged in the zone of the magnetic cell, which is twice as large as the crystal's primitive cell and folds its bands.", "With americium this gap may depend on the code: in our one test, of its diiodide, VASP's was 0.4 eV narrower than our DFT code's.", "HSE06 with spin–orbit coupling isn't set up here for magnets.", "Spin–orbit coupling, which is left out, splits a partly filled f shell, and may change this gap markedly.", "The remaining notes are on the crystal's structure and ground state.", "Nearly all the compounds of Am from which the hull is built are copies of like elements' compounds, so a missing competing phase is likelier than usual.", "A partly filled 5f shell has several states in r²SCAN, and a calculation can end in one that is up to 0.1 eV per atom above the lowest, with another gap and another ranking of the magnetic orders. In our tests against measurement, r²SCAN bound trivalent americium too weakly, by about 0.8 eV for each Am atom, and tetravalent by 0.4. So it can make americium divalent where it really isn't.", "The ground state's moments on americium are the spins alone, without the orbital moments that spin–orbit coupling brings. In trivalent americium, the usual kind, the orbital moment cancels the spin, so americium may really have no moment.", "r²SCAN puts the filled 5f levels of americium too high and the empty ones too low, so the real gap may be much wider than r²SCAN's, as it was by 1.5 to 2 eV in our tests of three dioxides.", "r²SCAN+rVV10 can choose the wrong magnetic order, or give one to a crystal that really has none."], "caution": "The crystal's structure or ground state is in some doubt; see the notes after the results.", "structure": {"cell": {"a": 7.436, "b": 7.509, "c": 8.055, "alpha": 65.72, "beta": 61.51, "gamma": 60.56}, "sites": [["Am", "2i", 0.1482, 0.146, 0.004], ["S", "2i", 0.1555, 0.043, 0.6985], ["S", "2i", 0.3001, 0.7848, 0.8727], ["I", "2i", 0.0525, 0.4265, 0.2586], ["I", "2i", 0.4059, 0.7852, 0.2707]], "relaxed_in": "r²SCAN+rVV10", "starting_structure": "a guess, made by putting other elements into another crystal's structure, with its cell estimated from like compounds, by learned potentials and a fit to DFT's volumes"}, "values": {"band_gap_eV": 0.69, "gap_type": "indirect", "least_direct_gap_eV": 0.78, "band_gap_with_spin_orbit_eV": null}, "ground_state": {"method": "r²SCAN+rVV10", "program": "our DFT code", "energy_above_hull_meV_per_atom": 56, "band_gap_eV": 0.06, "band_gap_with_spin_orbit_eV": 0.0, "magnetic_order": "antiferromagnetic", "kind_of_order_is_decided_in_this_method": false}, "notes_on_the_results": {"notes": ["The remaining notes are on the crystal's structure and ground state.", "The magnetic order is undecided, since the lowest states are too close to rank with confidence."]}, "run_times": {"this_property": ["Our DFT code, HSE06 single point with band energies, 3 runs (20 atoms, 12 k-points, spin-polarised): from 12 min (bands at 7 k-points) to 16 min (bands at 9 k-points) on 32 vCPUs (Intel Xeon), summing to 44 min.", "Our DFT code, PBEsol+U single point, 2 runs (20 atoms, 4 k-points, spin-polarised): 47 to 51 s each on 4 vCPUs (Intel Xeon).", "Our DFT code, PBEsol+U single point (20 atoms, 4 k-points, spin-polarised): 84 s on 16 vCPUs (Intel Xeon).", "Our DFT code, PBEsol+U search for the lowest filling of the orbitals (20 atoms, 4 k-points, spin-polarised, light settings): 17 min on 4 vCPUs (Intel Xeon).", "Together these used 25 vCPU-hours."]}}